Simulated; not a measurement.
{"formula": "NaHoGeO4", "space_group": "Pnma", "property": "phonon spectrum", "method": {"name": "harmonic phonons by finite displacements in r²SCAN", "program": "Our DFT code for the forces and phonopy 4.13 for the interpolation, with our own scripts for the force constants and sums", "known_error": "In our tests of r²SCAN on insulators without moments, the highest optical frequency at Γ, without any longitudinal shift, was typically 1.3% from the measured one (91 crystals) and the entropy at 298 K 1.2% (62), with nine in ten within about 6 and 4%, but one soft polar mode was 30% too low."}, "notes": ["The force constants are from frozen waves at 8 distinct wavevectors, on a superlattice that is at least 10 Å across.", "The LO–TO splitting is from Born charges and ε∞ found by perturbation theory in our DFT code with r²SCAN.", "The optical frequencies at Γ are without the shift of the longitudinal modes.", "The sums over the modes are given whether or not the crystal survives to each temperature, and leave out anharmonicity and thermal expansion.", "The sums also lack the part of the 4f electrons that are held in the core.", "An instability between the calculated wavevectors could be missed, as could a weak one to a uniform strain.", "The Debye temperature is that of a Debye spectrum with the same mean frequency, and can lie far from the usual one, which rests on the sound waves.", "The dispersion's lines are in the reciprocal axes of the conventional cell, and run from Γ up to the wave that doubles the primitive cell. A point with * is interpolated, which is least sure for the lowest branches, and can make a real mode imaginary. At ζ = 0 the longitudinal modes have their shift for that direction.", "Wavevectors q are in the reciprocal axes of the conventional cell.", "Our tests of these vibrations against measurement had no crystal with a partly filled 4f shell in the core.", "The remaining notes are on the crystal's structure and ground state.", "Ho is calculated as trivalent, with its 4f electrons held in the core, so their moment and levels are left out. Its PAW file is pslibrary's, regenerated with an added f projector that was set by agreement with VASP.", "The gap in r²SCAN is usually too narrow, but the 4f levels that are left out, above all Pr's and Tb's, can really lie inside a wide gap, and make the real one narrower still."], "structure": {"cell": {"a": 11.363, "b": 6.406, "c": 5.252}, "sites": [["Na", "4a", 0, 0, 0], ["Ho", "4c", 0.2229, 0.25, 0.4959], ["Ge", "4c", 0.403, 0.25, 0.0552], ["O", "4c", 0.046, 0.25, 0.3247], ["O", "4c", 0.3897, 0.25, 0.7276], ["O", "8d", 0.1738, 0.5416, 0.7089]], "relaxed_in": "r²SCAN", "starting_structure": "a measured one from the Crystallography Open Database"}, "values": {"has_imaginary_modes": false, "highest_frequency_cm-1": 859, "optical_frequencies_at_gamma_cm-1": [62, 69, 86, 107, 109, 111, 111, 116, 124, 127, 135, 136, 138, 152, 157, 160, 161, 167, 170, 174, 176, 179, 186, 197, 198, 198, 206, 211, 212, 226, 232, 237, 251, 252, 253, 256, 271, 281, 283, 290, 290, 293, 297, 305, 312, 318, 318, 365, 368, 372, 376, 381, 386, 396, 412, 413, 415, 422, 423, 430, 447, 461, 466, 518, 546, 647, 648, 649, 649, 708, 712, 733, 733, 763, 770, 778, 782, 790, 792, 804, 844], "highest_longitudinal_frequency_at_gamma_cm-1": 859, "frequencies_at_zone_boundary_cm-1": {"q = (1/2, 0, 0)": [41, 41, 43, 43, 81, 81, 95, 95, 111, 111, 122, 122, 127, 127, 141, 141, 148, 148, 168, 168, 172, 172, 173, 173, 178, 178, 203, 203, 204, 204, 209, 209, 233, 233, 248, 248, 252, 252, 268, 268, 280, 280, 288, 288, 307, 307, 310, 310, 318, 318, 369, 369, 374, 374, 397, 397, 404, 404, 425, 425, 425, 425, 440, 440, 464, 464, 546, 546, 648, 648, 649, 649, 710, 710, 739, 739, 774, 774, 786, 786, 796, 796, 845, 845], "q = (0, 1/2, 0)": [72, 72, 72, 72, 86, 86, 101, 101, 111, 111, 120, 120, 137, 137, 148, 148, 148, 148, 161, 161, 161, 161, 167, 167, 202, 202, 206, 206, 212, 212, 229, 229, 233, 233, 235, 235, 252, 252, 257, 257, 278, 278, 279, 279, 287, 287, 301, 301, 349, 349, 353, 353, 381, 381, 384, 384, 412, 412, 418, 418, 425, 425, 448, 448, 493, 493, 504, 504, 674, 674, 682, 682, 715, 715, 739, 739, 767, 767, 779, 779, 791, 791, 817, 817], "q = (0, 0, 1/2)": [78, 78, 81, 81, 82, 82, 96, 96, 101, 101, 104, 104, 127, 127, 142, 142, 152, 152, 155, 155, 163, 163, 176, 176, 183, 183, 208, 208, 208, 208, 213, 213, 218, 218, 236, 236, 239, 239, 278, 278, 285, 285, 285, 285, 293, 293, 298, 298, 324, 324, 357, 357, 369, 369, 391, 391, 402, 402, 405, 405, 422, 422, 455, 455, 502, 502, 536, 536, 648, 648, 649, 649, 711, 711, 730, 730, 766, 766, 779, 779, 820, 820, 828, 828], "q = (1/2, 1/2, 0)": [78, 78, 78, 78, 83, 83, 83, 83, 124, 124, 124, 124, 141, 141, 141, 141, 153, 153, 153, 153, 163, 163, 163, 163, 202, 202, 202, 202, 224, 224, 224, 224, 234, 234, 234, 234, 254, 254, 254, 254, 278, 278, 278, 278, 294, 294, 294, 294, 351, 351, 351, 351, 382, 382, 382, 382, 418, 418, 418, 418, 432, 432, 432, 432, 500, 500, 500, 500, 678, 678, 678, 678, 721, 721, 721, 721, 779, 779, 779, 779, 805, 805, 805, 805], "q = (1/2, 0, 1/2)": [78, 78, 80, 80, 82, 82, 86, 86, 96, 96, 119, 119, 129, 129, 144, 144, 152, 152, 155, 155, 161, 161, 173, 173, 185, 185, 200, 200, 210, 210, 216, 216, 218, 218, 237, 237, 239, 239, 278, 278, 281, 281, 289, 289, 290, 290, 299, 299, 324, 324, 357, 357, 372, 372, 391, 391, 403, 403, 405, 405, 422, 422, 454, 454, 502, 502, 536, 536, 648, 648, 649, 649, 716, 716, 723, 723, 770, 770, 775, 775, 818, 818, 830, 830], "q = (1/2, 1/2, 1/2)": [82, 82, 82, 82, 97, 97, 97, 97, 125, 125, 125, 125, 139, 139, 139, 139, 151, 151, 151, 151, 170, 170, 170, 170, 186, 186, 186, 186, 212, 212, 212, 212, 235, 235, 235, 235, 249, 249, 249, 249, 282, 282, 282, 282, 294, 294, 294, 294, 341, 341, 341, 341, 378, 378, 378, 378, 409, 409, 409, 409, 443, 443, 443, 443, 510, 510, 510, 510, 672, 672, 672, 672, 712, 712, 712, 712, 773, 773, 773, 773, 820, 820, 820, 820], "q = (0, 1/2, 1/2)": [88, 88, 88, 88, 94, 94, 106, 106, 116, 116, 125, 125, 133, 133, 135, 135, 151, 151, 155, 155, 166, 166, 174, 174, 182, 182, 192, 192, 206, 206, 220, 220, 225, 225, 239, 239, 247, 247, 256, 256, 281, 281, 284, 284, 289, 289, 300, 300, 339, 339, 343, 343, 378, 378, 381, 381, 403, 403, 411, 411, 431, 431, 457, 457, 500, 500, 517, 517, 672, 672, 673, 673, 703, 703, 722, 722, 766, 766, 778, 778, 817, 817, 822, 822]}, "dispersion_cm-1": {"(ζ, 0, 0)": {"ζ = 0": [0, 0, 0, 62, 69, 86, 107, 109, 111, 111, 116, 124, 127, 135, 136, 139, 152, 157, 160, 161, 170, 174, 174, 176, 179, 186, 197, 197, 198, 206, 211, 212, 226, 237, 239, 251, 253, 254, 256, 278, 281, 283, 290, 291, 293, 297, 312, 318, 318, 326, 365, 368, 376, 381, 386, 396, 412, 413, 415, 419, 423, 430, 435, 447, 461, 466, 545, 546, 647, 648, 649, 649, 708, 712, 733, 752, 763, 778, 782, 789, 790, 804, 844, 845], "ζ = 1/4*": [22, 22, 40, 56, 63, 89, 101, 110, 111, 112, 116, 120, 126, 132, 137, 141, 148, 155, 163, 165, 171, 174, 174, 176, 176, 181, 199, 199, 205, 205, 209, 212, 228, 238, 241, 251, 252, 253, 259, 277, 279, 281, 287, 290, 299, 301, 311, 318, 318, 321, 366, 370, 373, 378, 390, 399, 405, 410, 419, 423, 424, 429, 436, 445, 462, 466, 545, 546, 648, 648, 649, 649, 709, 712, 734, 747, 768, 777, 783, 788, 792, 801, 845, 845], "ζ = 1/2": [41, 41, 43, 43, 81, 81, 95, 95, 111, 111, 122, 122, 127, 127, 141, 141, 148, 148, 168, 168, 172, 172, 173, 173, 178, 178, 203, 203, 204, 204, 209, 209, 233, 233, 248, 248, 252, 252, 268, 268, 280, 280, 288, 288, 307, 307, 310, 310, 318, 318, 369, 369, 374, 374, 397, 397, 404, 404, 425, 425, 425, 425, 440, 440, 464, 464, 546, 546, 648, 648, 649, 649, 710, 710, 739, 739, 774, 774, 786, 786, 796, 796, 845, 845]}, "(0, ζ, 0)": {"ζ = 0": [0, 0, 0, 62, 69, 86, 107, 109, 111, 113, 116, 124, 127, 135, 136, 138, 157, 160, 161, 167, 167, 170, 174, 176, 179, 186, 197, 198, 198, 206, 211, 212, 226, 232, 237, 252, 253, 256, 261, 271, 281, 283, 290, 291, 293, 300, 305, 312, 318, 339, 365, 368, 372, 376, 381, 396, 412, 413, 415, 422, 423, 430, 447, 461, 463, 466, 518, 546, 647, 648, 649, 708, 712, 733, 733, 745, 763, 770, 778, 782, 790, 792, 804, 844], "ζ = 1/4*": [36, 39, 64, 76, 85, 89, 98, 101, 101, 117, 122, 125, 126, 138, 141, 149, 151, 155, 159, 163, 164, 171, 173, 174, 186, 189, 200, 204, 204, 215, 218, 218, 225, 232, 234, 245, 255, 261, 263, 263, 273, 282, 285, 285, 286, 302, 302, 304, 327, 343, 364, 373, 373, 381, 381, 383, 413, 413, 415, 416, 424, 438, 439, 456, 477, 477, 510, 531, 659, 659, 664, 701, 710, 728, 735, 743, 764, 769, 779, 781, 790, 792, 806, 834], "ζ = 1/2": [72, 72, 72, 72, 86, 86, 101, 101, 111, 111, 120, 120, 137, 137, 148, 148, 148, 148, 161, 161, 161, 161, 167, 167, 202, 202, 206, 206, 212, 212, 229, 229, 233, 233, 235, 235, 252, 252, 257, 257, 278, 278, 279, 279, 287, 287, 301, 301, 349, 349, 353, 353, 381, 381, 384, 384, 412, 412, 418, 418, 425, 425, 448, 448, 493, 493, 504, 504, 674, 674, 682, 682, 715, 715, 739, 739, 767, 767, 779, 779, 791, 791, 817, 817]}, "(0, 0, ζ)": {"ζ = 0": [0, 0, 0, 62, 69, 86, 107, 109, 111, 111, 116, 124, 127, 135, 136, 138, 152, 160, 161, 162, 167, 171, 174, 176, 179, 186, 197, 197, 198, 206, 211, 212, 226, 232, 251, 252, 253, 254, 256, 271, 283, 284, 291, 293, 297, 305, 305, 312, 318, 318, 365, 368, 372, 376, 381, 386, 410, 412, 413, 415, 422, 424, 430, 447, 466, 518, 536, 546, 647, 648, 649, 649, 708, 712, 733, 740, 763, 770, 782, 790, 792, 804, 819, 859], "ζ = 1/4*": [44, 46, 70, 74, 82, 82, 100, 104, 105, 106, 113, 116, 122, 125, 136, 149, 156, 159, 159, 162, 167, 168, 169, 171, 174, 183, 199, 201, 208, 211, 211, 213, 214, 231, 244, 244, 248, 249, 267, 274, 278, 287, 288, 290, 296, 300, 304, 304, 317, 321, 360, 367, 369, 370, 388, 394, 399, 403, 409, 411, 416, 428, 441, 455, 479, 514, 535, 543, 648, 649, 649, 649, 709, 713, 729, 737, 764, 768, 779, 785, 806, 813, 820, 847], "ζ = 1/2": [78, 78, 81, 81, 82, 82, 96, 96, 101, 101, 104, 104, 127, 127, 142, 142, 152, 152, 155, 155, 163, 163, 176, 176, 183, 183, 208, 208, 208, 208, 213, 213, 218, 218, 236, 236, 239, 239, 278, 278, 285, 285, 285, 285, 293, 293, 298, 298, 324, 324, 357, 357, 369, 369, 391, 391, 402, 402, 405, 405, 422, 422, 455, 455, 502, 502, 536, 536, 648, 648, 649, 649, 711, 711, 730, 730, 766, 766, 779, 779, 820, 820, 828, 828]}}, "density_of_states": {"bin_width_cm-1": 50, "percent_of_modes": [1, 8, 11, 12, 12, 12, 4, 7, 9, 2, 3, 0, 1, 4, 5, 5, 4, 0]}, "mean_frequency_cm-1": 346, "mean_frequency_by_element_cm-1": {"Na": 203, "Ho": 139, "Ge": 300, "O": 445}, "debye_temperature_of_the_mean_frequency_K": 664, "widest_gap_cm-1": 101, "branch_groups": [{"branches": 68, "range_cm-1": [0, 546], "kinetic_energy_percent": {"O": 50, "Ho": 18, "Na": 18, "Ge": 15}}, {"branches": 8, "range_cm-1": [647, 752], "kinetic_energy_percent": {"O": 86, "Ge": 14}}, {"branches": 8, "range_cm-1": [763, 859], "kinetic_energy_percent": {"O": 89, "Ge": 11}}], "zero_point_energy_meV_per_atom": 64.4, "vibrational_free_energy_meV_per_atom": {"50 K": 64, "100 K": 62, "200 K": 52, "298 K": 34, "600 K": -58, "1000 K": -235}, "vibrational_entropy_J_per_K_mol_atoms": {"50 K": 1.4, "100 K": 5.5, "200 K": 14.1, "298 K": 21.1, "600 K": 36.2, "1000 K": 48.3}, "isochoric_heat_capacity_J_per_K_mol_atoms": {"50 K": 3.3, "100 K": 8.9, "200 K": 15.8, "298 K": 19.3, "600 K": 23.1, "1000 K": 24.2}, "isochoric_specific_heat_at_298_K_J_per_g_K": 0.417, "mean_on_site_force_constant_N_per_m": {"Na": 62, "Ho": 248, "Ge": 594, "O": 232}, "rms_displacement_along_one_axis_at_298_K_Å": {"Na": 0.109, "Ho": 0.068, "Ge": 0.069, "O": 0.088}, "rms_displacement_along_one_axis_at_0_K_Å": {"Na": 0.064, "Ho": 0.031, "Ge": 0.036, "O": 0.057}, "rms_displacement_by_axis_at_298_K_Å": {"Na": {"a": 0.119, "b": 0.107, "c": 0.1}, "Ho": {"a": 0.066, "b": 0.069, "c": 0.07}, "Ge": {"a": 0.067, "b": 0.074, "c": 0.067}, "O": {"a": 0.087, "b": 0.092, "c": 0.085}}}, "ground_state": {"method": "r²SCAN", "program": "our DFT code", "energy_above_hull_meV_per_atom": 0, "magnetic_order_without_4f_moments": "none"}, "notes_on_the_results": {"notes": ["The zone's boundary is listed only where a wave doubles the cell. The softest mode there has 58% of its kinetic energy on Ho, 20% on Ge and 16% on O, and moves the atoms mostly along b."]}, "run_times": {"this_property": ["Our DFT code, r²SCAN single point (28 atoms, 32 k-points): 24 s on 4 vCPUs (AMD EPYC).", "Our DFT code, r²SCAN single point, 114 runs: from 10 s (28 atoms, 32 k-points) to 38 s (56 atoms, 16 k-points) on 16 vCPUs, summing to 38 min.", "Our DFT code, r²SCAN DFPT permittivity and Born charges with their ground state (28 atoms, 24 k-points, 96-point k-mesh for the field's response in a reduced basis): 3.6 min on 16 vCPUs (AMD EPYC).", "phonopy, phonon spectrum and thermal properties from given force constants (28 atoms): 6 s on 4 vCPUs (AMD EPYC).", "phonopy, phonon density of states from given force constants (28 atoms): 3 s on 4 vCPUs (AMD EPYC).", "phonopy, phonon dispersion from given force constants (28 atoms): 2 s on 4 vCPUs (AMD EPYC).", "Together these used 11 vCPU-hours."]}}